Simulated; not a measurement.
{"material": "Cu(111) on Si₂N₂O(110) (sinoite structure)", "family": "metal films on covalent crystals", "design": {"metal": "Cu(111)", "substrate": "Si2N2O(110)"}, "interface": "Cu(111) on Si₂N₂O(110) (sinoite structure)", "metal_structure": "fcc", "model": "A clean film on a clean face, at 0 K. It is strained to a common cell with at least six of its atoms to a layer, and never to a smaller one or a multiple of that, even where the two lattices match, so it usually meets the face at many different sites. The work of adhesion is the work to part them, or twice the metal's surface energy if that is less. The contact angle follows from it by the Young–Dupré equation.", "method": "r²SCAN+rVV10 with PAW at 450 eV, in the DFT code. The learned potential PET-MAD searched for the face's reconstruction and the film's placing, and DFT relaxed the lowest that it found, with the ceramic's lower half held and the film's outer layers rigid. There is no dipole correction. Each material's crystal and surface energy, and an insulator's band edges, were calculated once beforehand, and aren't among this design's timed runs.", "check_against_measurements": {"summary": "This method failed its check. The work of adhesion was compared with published wetting, mostly read at second hand. Nearly all is of liquid drops, whose works were divided by 0.78, the median ratio of the liquids' measured tensions to the calculated surface energies. On 27 pairs, changes were 0.65 J/m² off, where 0.45 was allowed and predicting none gives 0.61, and the values were 0.7 J/m² too high on average, perhaps because the measured faces were oxidised. Changes of metal on one crystal were 0.44 off, against 0.70, and changes of crystal 0.92, against 0.36. The angle was not scored, and the height and the barrier are unchecked. Only six of the listed crystals were compared, and no film of Sb, Bi or a compound.", "properties": {}}, "work_of_adhesion_J_per_m2": 1.64, "work_to_part_J_per_m2": 1.64, "work_to_part_before_sides_relax_J_per_m2": 2.66, "work_to_part_by_PET_MAD_J_per_m2": 1.32, "given_back_as_sides_relax_J_per_m2": {"film": 0.22, "ceramic": 0.79}, "contact_angle_degrees": 97, "metal_surface_energy_J_per_m2": 1.85, "ceramic_surface_energy_mean_of_both_faces_J_per_m2": 2.17, "first_layer_above_highest_ceramic_atom_angstrom": 1.82, "first_layer_to_nearest_ceramic_atom": {"Cu–N": {"least_angstrom": 2.02, "mean_angstrom": 2.69, "film_atoms": 14, "film_atoms_near_the_least": 6, "near_means_within_angstrom": 0.35}, "Cu–Si": {"least_angstrom": 2.27, "mean_angstrom": 2.8, "film_atoms": 14, "film_atoms_near_the_least": 6, "near_means_within_angstrom": 0.35}, "Cu–O": {"least_angstrom": 2.51, "mean_angstrom": 3.23, "film_atoms": 14, "film_atoms_near_the_least": 3, "near_means_within_angstrom": 0.35}}, "in_the_top_angstrom_of_a_cell_of_the_bare_face": "1 N, 1 Si and 1 O", "area_angstrom2": 75.8, "film_principal_strains": [0.0445, -0.0564], "angle_as_laid_between_film_shortest_in_plane_bond_and_face_shortest_repeat_degrees": 0.0, "k_mesh": [5, 2, 1], "electron_barrier_with_HSE06_edges_eV": 4.17, "ceramic_HSE06_gap_on_its_mesh_eV": 6.68, "barrier_range_over_the_middle_atoms_eV": 0.38, "barrier_definition": "The bulk's HSE06 conduction edge, lined up on the electrostatic potential at the slab's middle atoms, less the slab's r²SCAN+rVV10 Fermi level. The range is the span of those atoms' line-ups. That span is between single sites of a thin, relaxed slab, and isn't the mean's error. In 173 test designs the innermost atoms alone moved the mean by at most about 0.25 eV.", "bulk_HSE06_and_r2SCAN_edges_seconds_on_16_CPUs": 11, "crystals": ["Si₂N₂O is indexed in Cmc21, with a = 8.867 Å, b = 5.481 Å, c = 4.845 Å, as DFT relaxed it. It started from the Crystallography Open Database's entry 2000185, which PET-MAD relaxed first."], "structure_relaxed_by_PET_MAD": {"cell_angstrom": [[4.845, 0.0, 0.0], [0.0, 15.636, 0.0], [0.0, 0.0, 26.926]], "elements": ["N", "N", "N", "Si", "Si", "Si", "O", "O", "O", "N", "N", "N", "Si", "Si", "Si", "Si", "Si", "Si", "N", "N", "N", "O", "O", "O", "Si", "Si", "Si", "N", "N", "N", "N", "N", "N", "Si", "Si", "Si", "O", "O", "O", "N", "N", "N", "Si", "Si", "Si", "Si", "Si", "Si", "N", "N", "N", "O", "O", "O", "Si", "Si", "Si", "N", "N", "N", "Cu", "Cu", "Cu", "Cu", "Cu", "Cu", "Cu", "Cu", "Cu", "Cu", "Cu", "Cu", "Cu", "Cu", "Cu", "Cu", "Cu", "Cu", "Cu", "Cu", "Cu", "Cu", "Cu", "Cu", "Cu", "Cu", "Cu", "Cu", "Cu", "Cu", "Cu", "Cu", "Cu", "Cu", "Cu", "Cu", "Cu", "Cu", "Cu", "Cu", "Cu", "Cu", "Cu", "Cu", "Cu", "Cu", "Cu", "Cu", "Cu", "Cu", "Cu", "Cu", "Cu", "Cu", "Cu", "Cu"], "positions_angstrom": [[0.734, 3.495, 5.5], [0.734, 8.707, 5.5], [0.734, 13.919, 5.5], [2.236, 3.856, 5.913], [2.236, 9.068, 5.913], [2.236, 14.28, 5.913], [2.818, 0.126, 6.029], [2.818, 5.338, 6.029], [2.818, 10.55, 6.029], [3.185, 2.692, 6.653], [3.185, 7.904, 6.653], [3.185, 13.117, 6.653], [0.035, 2.925, 6.9], [0.035, 8.137, 6.9], [0.035, 13.349, 6.9], [2.43, 1.242, 7.186], [2.43, 6.454, 7.186], [2.43, 11.666, 7.186], [0.75, 1.427, 7.472], [0.75, 6.64, 7.472], [0.75, 11.852, 7.472], [0.222, 4.005, 8.137], [0.222, 9.217, 8.137], [0.222, 14.43, 8.137], [4.843, 0.339, 8.589], [4.843, 5.551, 8.589], [4.843, 10.763, 8.589], [3.167, 0.718, 8.65], [3.167, 5.931, 8.65], [3.167, 11.143, 8.65], [0.745, 0.527, 10.123], [0.759, 5.726, 10.12], [0.75, 10.931, 10.137], [2.419, 0.897, 10.208], [2.428, 6.112, 10.203], [2.426, 11.304, 10.213], [2.686, 2.398, 10.776], [2.663, 7.626, 10.741], [2.671, 12.82, 10.739], [3.19, 5.014, 11.298], [3.179, 10.207, 11.326], [3.16, 15.417, 11.297], [-0.012, 15.647, 11.579], [0.019, 5.231, 11.59], [0.009, 10.431, 11.61], [2.459, 3.567, 11.897], [2.444, 8.746, 11.911], [2.424, 13.963, 11.882], [0.775, 3.802, 12.178], [0.768, 9.012, 12.21], [0.732, 14.204, 12.139], [0.266, 1.181, 12.682], [0.344, 6.404, 12.672], [0.298, 11.594, 12.733], [4.857, 2.692, 13.254], [4.848, 7.885, 13.272], [4.798, 13.114, 13.225], [3.21, 3.156, 13.39], [3.176, 8.21, 13.367], [3.134, 13.465, 13.359], [3.725, 9.169, 15.166], [6.13, 9.087, 15.236], [5.202, 11.402, 15.24], [4.206, 13.673, 15.382], [7.612, 11.39, 15.304], [6.615, 13.612, 14.931], [5.563, 15.846, 15.249], [4.585, 18.059, 15.513], [7.984, 15.892, 15.324], [6.926, 18.072, 14.909], [5.828, 20.246, 15.265], [4.933, 6.886, 15.426], [8.258, 20.264, 15.084], [7.322, 6.939, 14.932], [3.516, 7.785, 17.292], [5.963, 7.813, 17.378], [4.868, 10.014, 17.25], [3.873, 12.247, 17.349], [7.299, 10.018, 17.278], [6.297, 12.296, 17.26], [5.28, 14.516, 17.33], [4.208, 16.693, 17.395], [7.666, 14.476, 17.296], [6.646, 16.787, 17.23], [5.639, 18.998, 17.399], [4.531, 21.146, 17.313], [8.018, 18.974, 17.296], [6.994, 21.259, 17.128], [3.282, 6.404, 19.37], [5.704, 6.404, 19.37], [4.666, 8.638, 19.37], [3.628, 10.872, 19.37], [7.088, 8.638, 19.37], [6.05, 10.872, 19.37], [5.012, 13.106, 19.37], [3.974, 15.34, 19.37], [7.434, 13.106, 19.37], [6.396, 15.34, 19.37], [5.358, 17.573, 19.37], [4.32, 19.807, 19.37], [7.78, 17.573, 19.37], [6.742, 19.807, 19.37], [3.512, 9.383, 21.426], [5.935, 9.383, 21.426], [4.896, 11.617, 21.426], [3.858, 13.85, 21.426], [7.319, 11.617, 21.426], [6.281, 13.85, 21.426], [5.242, 16.084, 21.426], [4.204, 18.318, 21.426], [7.665, 16.084, 21.426], [6.627, 18.318, 21.426], [5.589, 20.552, 21.426], [4.55, 7.149, 21.426], [8.011, 20.552, 21.426], [6.973, 7.149, 21.426]]}, "structure_relaxed_by_DFT": {"cell_angstrom": [[4.845, 0.0, 0.0], [0.0, 15.636, 0.0], [0.0, 0.0, 26.926]], "elements": ["N", "N", "N", "Si", "Si", "Si", "O", "O", "O", "N", "N", "N", "Si", "Si", "Si", "Si", "Si", "Si", "N", "N", "N", "O", "O", "O", "Si", "Si", "Si", "N", "N", "N", "N", "N", "N", "Si", "Si", "Si", "O", "O", "O", "N", "N", "N", "Si", "Si", "Si", "Si", "Si", "Si", "N", "N", "N", "O", "O", "O", "Si", "Si", "Si", "N", "N", "N", "Cu", "Cu", "Cu", "Cu", "Cu", "Cu", "Cu", "Cu", "Cu", "Cu", "Cu", "Cu", "Cu", "Cu", "Cu", "Cu", "Cu", "Cu", "Cu", "Cu", "Cu", "Cu", "Cu", "Cu", "Cu", "Cu", "Cu", "Cu", "Cu", "Cu", "Cu", "Cu", "Cu", "Cu", "Cu", "Cu", "Cu", "Cu", "Cu", "Cu", "Cu", "Cu", "Cu", "Cu", "Cu", "Cu", "Cu", "Cu", "Cu", "Cu", "Cu", "Cu", "Cu", "Cu", "Cu", "Cu"], "positions_angstrom": [[0.734, 3.495, 5.5], [0.734, 8.707, 5.5], [0.734, 13.919, 5.5], [2.236, 3.856, 5.913], [2.236, 9.068, 5.913], [2.236, 14.28, 5.913], [2.818, 0.126, 6.029], [2.818, 5.338, 6.029], [2.818, 10.55, 6.029], [3.185, 2.692, 6.653], [3.185, 7.904, 6.653], [3.185, 13.117, 6.653], [0.035, 2.925, 6.9], [0.035, 8.137, 6.9], [0.035, 13.349, 6.9], [2.43, 1.242, 7.186], [2.43, 6.454, 7.186], [2.43, 11.666, 7.186], [0.75, 1.427, 7.472], [0.75, 6.64, 7.472], [0.75, 11.852, 7.472], [0.222, 4.005, 8.137], [0.222, 9.217, 8.137], [0.222, 14.43, 8.137], [4.843, 0.339, 8.589], [4.843, 5.551, 8.589], [4.843, 10.763, 8.589], [3.167, 0.718, 8.65], [3.167, 5.931, 8.65], [3.167, 11.143, 8.65], [0.738, 0.55, 10.124], [0.758, 5.734, 10.113], [0.752, 10.934, 10.137], [2.415, 0.917, 10.204], [2.425, 6.13, 10.198], [2.428, 11.316, 10.211], [2.7, 2.416, 10.769], [2.67, 7.647, 10.718], [2.674, 12.838, 10.714], [3.184, 5.035, 11.296], [3.182, 10.222, 11.33], [3.148, 15.436, 11.295], [-0.022, 15.668, 11.579], [0.018, 5.239, 11.58], [0.015, 10.44, 11.614], [2.448, 3.586, 11.885], [2.448, 8.755, 11.899], [2.408, 13.975, 11.861], [0.763, 3.8, 12.151], [0.775, 9.018, 12.209], [0.714, 14.21, 12.107], [0.245, 1.186, 12.7], [0.367, 6.408, 12.653], [0.304, 11.605, 12.732], [4.859, 2.713, 13.277], [4.871, 7.88, 13.289], [4.794, 13.132, 13.226], [3.202, 3.2, 13.385], [3.189, 8.205, 13.352], [3.118, 13.47, 13.333], [3.661, 9.179, 15.142], [6.074, 9.091, 15.244], [5.183, 11.401, 15.23], [4.215, 13.68, 15.38], [7.597, 11.395, 15.312], [6.622, 13.608, 14.933], [5.569, 15.85, 15.248], [4.604, 18.06, 15.518], [7.99, 15.89, 15.326], [6.94, 18.07, 14.896], [5.808, 20.249, 15.251], [4.9, 6.88, 15.422], [8.236, 20.269, 15.044], [7.285, 6.952, 14.87], [3.49, 7.786, 17.274], [5.941, 7.812, 17.375], [4.833, 10.018, 17.243], [3.854, 12.252, 17.338], [7.263, 10.011, 17.267], [6.282, 12.297, 17.262], [5.27, 14.529, 17.33], [4.201, 16.698, 17.385], [7.654, 14.478, 17.281], [6.641, 16.796, 17.225], [5.633, 19.013, 17.401], [4.514, 21.146, 17.299], [8.008, 18.979, 17.269], [6.975, 21.264, 17.109], [3.305, 6.39, 19.355], [5.728, 6.39, 19.355], [4.69, 8.624, 19.355], [3.651, 10.858, 19.355], [7.112, 8.624, 19.355], [6.074, 10.858, 19.355], [5.036, 13.092, 19.355], [3.997, 15.325, 19.355], [7.458, 13.092, 19.355], [6.42, 15.325, 19.355], [5.382, 17.559, 19.355], [4.343, 19.793, 19.355], [7.804, 17.559, 19.355], [6.766, 19.793, 19.355], [3.536, 9.369, 21.411], [5.958, 9.369, 21.411], [4.92, 11.602, 21.411], [3.882, 13.836, 21.411], [7.343, 11.602, 21.411], [6.304, 13.836, 21.411], [5.266, 16.07, 21.411], [4.228, 18.304, 21.411], [7.689, 16.07, 21.411], [6.65, 18.304, 21.411], [5.612, 20.538, 21.411], [4.574, 7.135, 21.411], [8.035, 20.538, 21.411], [6.997, 7.135, 21.411]]}, "run_times": ["search of a film's placings with PET-MAD (116 atoms): 132 s on 16 vCPUs (AMD EPYC).", "r²SCAN+rVV10 relaxation of a slab, 5 runs (56 to 116 atoms): 58 to 382 s each on 16 vCPUs (AMD EPYC).", "r²SCAN+rVV10 levels of a slab (116 atoms): 140 s on 16 vCPUs (Intel Xeon)."]}